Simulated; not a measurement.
{"formula": "ScRhIrSn", "space_group": "I-4m2", "property": "plasma frequency and Fermi velocity", "method": {"name": "r²SCAN", "program": "The DFT code and BoltzTraP2 26.3.1", "known_error": "In our tests on 28 metals, its plasma frequencies missed the measured ones by 13% in the median and were mostly too high, most of all in the magnets Fe and FeSn, at 1.7 and 2.6 times the measured."}, "notes": ["BoltzTraP2 interpolated the bands from 288 irreducible k-points. The sums over the Fermi surface are at 300 K, without spin–orbit coupling. The plasma frequency is Drude's, unscreened. All electrons are taken to have one mean free path λ, which isn't calculated. Correlations that make electrons heavier are left out."], "caution": "Some of these results are doubtful; see the notes after them.", "structure": {"cell": {"a": 4.313, "c": 7.085}, "sites": [["Sc", "2a", 0, 0, 0], ["Rh", "2c", 0, 0.5, 0.25], ["Ir", "2d", 0, 0.5, 0.75], ["Sn", "2b", 0, 0, 0.5]], "relaxed_in": "r²SCAN", "starting_structure": "a calculated one from the Alexandria database"}, "values": {"plasma_frequency_eV": 5.06, "rms_fermi_velocity_1e5_m_per_s": 8.35, "resistivity_times_mean_free_path_1e-16_ohm_m2": 16.1, "lowest_plasma_frequency_eV": 2.38, "highest_plasma_frequency_eV": 8.09, "resistivity_times_mean_free_path_along_best_axis_1e-16_ohm_m2": 6.39, "resistivity_times_mean_free_path_along_worst_axis_1e-16_ohm_m2": 67.9}, "ground_state": {"method": "r²SCAN", "program": "dft", "energy_above_hull_meV_per_atom": 0, "magnetic_order": "none"}, "notes_on_the_results": {"notes": ["The plasma frequency is 2.38 eV in the ab plane and 8.09 along c, with a root mean square of 5.06. On their own k-mesh, these sums have 0.23 states per eV and atom at the Fermi level.", "The resistivity times λ is 67.9 × 10⁻¹⁶ Ω m² in the ab plane and 6.39 along c, with a harmonic mean of 16.1.", "Its free electrons move almost only along one direction. Such a metal often opens a gap by a Peierls distortion, which needs a larger cell or less symmetry than the relaxation allows.", "The remaining notes are on the crystal's structure and ground state.", "The crystal's relaxation began in space group F-43m with 4 atoms in the primitive cell, and didn't keep that symmetry."]}, "run_times": {"this_property": ["r²SCAN single point with band energies, 3 runs (4 atoms, 9×9×9 k-mesh): from 10 s (bands at 114 k-points) to 19 s (bands at 320 k-points) on 4 vCPUs (AMD EPYC), summing to 41 s.", "BoltzTraP2, band interpolation and Boltzmann transport, 2 runs (4 atoms, 4 bands): 6 s (114 irreducible k-points) and 8 s (288 irreducible k-points) on 4 vCPUs (AMD EPYC).", "Together these used 3.7 vCPU-minutes."]}}